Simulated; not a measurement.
{"formula": "MoF3", "space_group": "R-3c", "property": "electric field gradients and quadrupole couplings", "method": {"name": "r²SCAN+U (U = 2.7 eV on Mo)", "program": "dft", "known_error": "In our tests on 74 crystals, none a known magnet or with a U, 83 quadrupole couplings lay typically 10% from the measured ones, but small ones can be far off, and in four salts with nearly degenerate d orbitals Fe's Mössbauer splittings were mostly 1.6 to 3 times too large."}, "notes": ["The gradients are for atoms at rest. Vzz is the tensor's principal value of largest size. A coupling is the size of eQVzz/h, for the isotope's tabulated quadrupole moment Q (Stone, IAEA, INDC(NDS)-0833, 2021).", "The gradients are those of the magnetic state, whose order, uneven filling of the orbitals or slight distortion can give a site a gradient or an asymmetry that the structure's symmetry forbids. Where it makes a site's atoms differ, the largest is given. An NQR line leaves out the hyperfine field of that order, which would split it.", "The remaining notes are on the crystal's structure and ground state.", "The gap in r²SCAN+U may be too narrow, but a U on Mo or W can also open a gap in a crystal that is really a metal.", "r²SCAN+U can choose the wrong magnetic order, or give one to a crystal that really has none."], "values": {"sites": {"Mo": {"Vzz_1e21_V_per_m2": -1.11, "asymmetry": 0.0, "Vzz_axis": "along c", "isotope": "95Mo", "quadrupole_coupling_size_MHz": 0.589, "highest_NQR_line_MHz": 0.177}, "F": {"Vzz_1e21_V_per_m2": 11.3, "asymmetry": 0.28}}}, "structure": {"cell": {"a": 5.187, "c": 14.612}, "sites": [["Mo", "6b", 0, 0, 0], ["F", "18e", 0.3591, 0, 0.25]], "relaxed_in": "r²SCAN+U (U = 2.7 eV on Mo)", "starting_structure": "a measured one from the Crystallography Open Database"}, "ground_state": {"method": "r²SCAN+U", "program": "dft", "energy_above_hull_meV_per_atom": 0, "magnetic_order": "antiferromagnetic"}, "notes_on_the_results": {"notes": ["By Löwdin's projections, Mo's d orbitals hold 4.03 electrons, and dxy + dx²−y² − (dxz + dyz)/2 − dz² is +0.02, with z along the axis of Vzz. These counts move charge from anions to cations, so they compare only between sites with like neighbours, and to about 0.03 electron. A positive imbalance makes Vzz more positive, but uneven p orbitals, which aren't counted, often outweigh it."]}, "run_times": {"this_property": ["r²SCAN+U single point with electric field gradients (8 atoms, 7×7×7 k-mesh, spin-polarised): 18 s on 4 vCPUs (AMD EPYC).", "r²SCAN+U single point (8 atoms, 7×7×7 k-mesh, spin-polarised): 21 s on 4 vCPUs (AMD EPYC).", "Together these used 2.6 vCPU-minutes."]}}